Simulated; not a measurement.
{"formula": "C36H34N4O4", "space_group": "P-1", "property": "band gap", "method": {"name": "HSE06, without phonons or spin–orbit coupling, but for the values that name the coupling", "program": "dft", "known_error": ""}, "notes": ["Coordinates of k are in the reciprocal axes of the conventional cell."], "values": {"band_gap_eV": 2.05, "gap_type": "indirect", "valence_top_at": "zone-boundary point k = (0.5, 0.5, 0.5)", "conduction_bottom_at": "zone-boundary point k = (0, 0.5, 0.5)", "least_direct_gap_eV": 2.12, "least_direct_gap_at": "zone-boundary point k = (0.5, 0.5, 0.5)", "band_gap_with_spin_orbit_eV": 2.05}, "structure": {"cell": {"a": 7.586, "b": 10.197, "c": 11.086, "alpha": 62.38, "beta": 87.94, "gamma": 68.61}, "sites": [["C", "2i", 0.0266, 0.4532, 0.1817], ["C", "2i", 0.0469, 0.0328, 0.1011], ["C", "2i", 0.0623, 0.2774, 0.2586], ["C", "2i", 0.078, 0.8451, 0.0204], ["C", "2i", 0.0878, 0.0724, 0.2059], ["C", "2i", 0.1297, 0.8723, 0.1234], ["C", "2i", 0.1743, 0.1384, 0.6214], ["C", "2i", 0.1853, 0.2306, 0.679], ["C", "2i", 0.3063, 0.9786, 0.6732], ["C", "2i", 0.3277, 0.1672, 0.7895], ["C", "2i", 0.3603, 0.5917, 0.2738], ["C", "2i", 0.3798, 0.4675, 0.4071], ["C", "2i", 0.4119, 0.7311, 0.6518], ["C", "2i", 0.43, 0.607, 0.7852], ["C", "2i", 0.4587, 0.5521, 0.1781], ["C", "2i", 0.4485, 0.9146, 0.7853], ["C", "2i", 0.4584, 0.0087, 0.8415], ["C", "2i", 0.4921, 0.3088, 0.444], ["H", "2i", 0.0493, 0.4915, 0.2548], ["H", "2i", 0.0392, 0.7478, 0.6703], ["H", "2i", 0.0611, 0.188, 0.5369], ["H", "2i", 0.1264, 0.475, 0.1087], ["H", "2i", 0.0803, 0.3534, 0.6371], ["H", "2i", 0.1194, 0.4732, 0.8748], ["H", "2i", 0.1342, 0.7242, 0.035], ["H", "2i", 0.2081, 0.2038, 0.316], ["H", "2i", 0.2463, 0.7769, 0.3212], ["H", "2i", 0.2316, 0.957, 0.5095], ["H", "2i", 0.305, 0.4961, 0.4825], ["H", "2i", 0.3373, 0.2403, 0.8333], ["H", "2i", 0.3509, 0.6355, 0.8593], ["H", "2i", 0.4276, 0.0424, 0.0738], ["H", "2i", 0.4519, 0.647, 0.0758], ["H", "2i", 0.4468, 0.208, 0.1732], ["H", "2i", 0.4965, 0.786, 0.4527], ["O", "2i", 0.0365, 0.2305, 0.1577], ["O", "2i", 0.1612, 0.9736, 0.3261], ["N", "2i", 0.2509, 0.7496, 0.2438], ["N", "2i", 0.2918, 0.8918, 0.6105]], "relaxed_in": "r²SCAN+rVV10", "starting_structure": "a measured one from the Crystallography Open Database"}, "ground_state": {"method": "r²SCAN+rVV10", "program": "dft", "energy_above_hull_meV_per_atom": 173, "band_gap_eV": 1.4, "magnetic_order": "none"}, "notes_on_the_results": {"notes": ["Spin–orbit coupling doesn't change the gap in r²SCAN on this structure, and so is taken not to change HSE06's.", "The remaining notes are on the crystal's structure and ground state.", "Its volume ends 7% smaller than in the measured structure from which it began. The calculation leaves out thermal and zero-point expansion."]}, "run_times": {"this_property": ["HSE06 single point with band energies (78 atoms, 18 k-points, bands at 7 k-points): 42 s on 32 vCPUs (Intel Xeon).", "r²SCAN single point, 2 runs (78 atoms): 26 s (18 k-points) and 43 s (64 k-points) on 16 vCPUs (Intel Xeon).", "r²SCAN single point with band energies, 3 runs (78 atoms, 18 k-points): from 19 s (bands at 15 k-points) to 46 s (bands at 64 k-points) on 16 vCPUs (Intel Xeon), summing to 1.7 min.", "r²SCAN+SOC single point with band energies (78 atoms, 18 k-points, with a search for the band edges over many further k-points): 57 s on 16 vCPUs (Intel Xeon).", "Together these used 83 vCPU-minutes.", "Of these, the runs added for a study of the band edges with spin–orbit coupling (methods run: r²SCAN, r²SCAN+SOC) used 61 vCPU-minutes.", "A calculation may also rest on runs that weren't added for it."]}}